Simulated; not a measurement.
{"title": "A matched pair for the selective deposition of Mo: Mo(CO)₆, with no inhibitor, on Mo(110) and on Ta₂O₅", "precursor": "Mo(CO)₆ [hexacarbonylmolybdenum]", "co-reactant": "H₂ [hydrogen]", "series": ["Selective deposition: each precursor, with no inhibitor, on two surfaces. The first is bare Mo(110), and the second is amorphous Ta₂O₅ with 4.7 OH per nm²", "Selective deposition: Mo(CO)₆ [hexacarbonylmolybdenum], with no inhibitor, on two surfaces. The first is bare Mo(110), and the second is each member in turn"], "method": "Plane-wave PAW DFT, on periodic slabs. Learned potentials quenched any glass and proposed the poses and paths, and r²SCAN+rVV10 refined the lowest, so it gives the structures, bond lengths and charges. The other functionals' energies are single points on those structures, with hybrids only where the slab has a gap. A lower pose or path may exist, and only a few sorts of first reaction were searched.", "known_errors": "Such calculations failed our test of whether they predict a measured selectivity. A kinetic rule, which we fixed beforehand, turned their energies into a call of growth on one surface, on the other, or with no selectivity. It was right for 22 of 50 published cases (44%), where always saying “no selectivity” is right for 25. Of the 25 selective cases it got 6 and had 3 backwards, and it called 9 of the other 25 selective. Where all the functionals agreed it was right for 19 of 38. On 24 further cases it got 11, as does that same guess. This tests the slabs, the energies and that rule together, and says nothing of any one energy's accuracy. The simpler comparisons of rates that are given here weren't tested themselves, and neither they nor the methods' agreement should be read as a forecast of whether or where a film grows. Each surface is one small, ideal patch, which is taken to stay as it is. A rate is that of the most reactive site that was found, however scarce, so a face with few such sites can seem as reactive as one with many. Steps, grain boundaries, dirt, later reactions, the precursor's decomposition in the gas and the growth of nuclei are left out, so a ratio of first steps' rates isn't a film's selectivity. This method's transition states missed our check against measurements: r²SCAN+rVV10 put 18 of 19, mostly of small molecules on silicon and metals, lower against the gas than experiments do, and was off by 0.38 eV on average (76% of their mean size, or 3.7 decades in a rate at 250 °C), and rev-vdW-DF2 by 0.30 eV (59%). A second check judged r²SCAN+rVV10's mean errors by pass marks that we fixed beforehand. Its measurements are mostly of small molecules, and its desorptions mostly of weakly bound ones, near 200 K. The 55 free-energy barriers to desorption from metals were 22% off, mostly too high, which passes, but is no better than guessing one value for all (rev-vdW-DF2 was 30% off, mostly too low, and misses). Without Au and Ag r²SCAN+rVV10's error is 32%, which would miss. The 31 on bare oxides and graphite were 18% off, which passes (rev-vdW-DF2 was 29% off, and misses). The 20 prefactors of desorption were 1.5 decades off, mostly too high, which only just passes, but is no better than guessing one value for all. The 16 free-energy barriers to a first reaction on metals were 26% off, mostly too low, which misses (rev-vdW-DF2 was 26% off, mostly too low, and misses). The 14 free-energy barriers to a layer's decomposition on metals were 51% off, mostly too high, which misses, and is no better than guessing one value for all (rev-vdW-DF2 was 50% off, and misses). The worst was four times too high, in a perfect layer that left its fragments no free site, and 3 more layers gave no value. The 10 chances that a precursor reacts at a collision were 4.2 decades off, too high in 8, which misses, and is no better than guessing one value for all (rev-vdW-DF2 was 4.0 decades off, too high in 8, and misses). About half of those references are our estimates from the dose that saturates a face, whereas the calculation is for its best site. The 12 chances that H₂ or CH₄ reacts at a collision with a metal were 1.6 decades off, too high in 12, which passes (rev-vdW-DF2 was 1.0 decades off, too high in 10, and passes). The 43 full layers' densities were 27% off, which misses. On metals the outcome was right for 42 of 43 molecules that react on heating, and 18 of 27 that leave whole, which misses. Another 5 of its slowest cases hadn't ended. No rate was checked for a precursor of Mo, Ru or Hf, on a native oxide, or for any precursor on a layer. The Ta₂O₅ slab isn't in its lowest form. The values here count from the slab as it was prepared, unless they say otherwise.", "definitions": "Energies are electronic ones, in eV, with no zero-point term. A binding energy, a top and a reaction energy count from the surface and the molecule apart, and are negative where they lie lower. A reaction's top is its highest saddle, or what stands in for one, and its products may lie higher still. Its barrier is that top above the whole molecule's bound state, as it's given. No barrier was searched between that state and the gas or a path's start, so the desorption barrier is taken as the binding's size. A reaction's values are those of the site where its path was followed, and its product may lie lower at another. A table of the fastest reaction's rates takes each method's own fastest at each temperature. A star marks what is bound to the surface, and ·H a molecule or ligand that has taken up a hydrogen.", "rates": {"about": "Rates are by transition-state theory, from each named method's energies on r²SCAN+rVV10's structures, with a value for each temperature. The spread is the range of the methods' logarithms. rev-vdW-DF2 and optB88-vdW are close kin, so their agreement shows little. Gases are ideal, with their translation, rigid rotation, symmetry number and spin. Calculated vibrations are r²SCAN+rVV10's harmonic ones, of the whole molecule and of the surface's light atoms that it engages. A small imaginary one counts as real, and any under 50 cm⁻¹ is raised to that. Every site is taken to cover 0.2 nm², to match the calculated one, to ignore its neighbours and to trap each molecule that strikes it while it's empty. Desorption follows from that by detailed balance. “At once” marks a constant over kT/h, about 10¹³ s⁻¹, where this theory fails and no spread is given. A reaction's rate is how fast an unreacted site is converted for good, if that were its only reaction. A product can fall back until its by-product leaves, or until a further step uses it up, which is assumed to take a second. Only the time that a site spends unreacted is counted, so a rate can exceed that step's. An H atom that splits off an arriving molecule on a metal is assumed not to return. The rate includes the wait for a molecule, so it can't exceed the collisions, and methods that all reach that limit may still differ on the barrier. Tunnelling, other conformers and a weakly bound molecule's free gliding are left out, so the spread isn't the whole error. These are single steps on an ideal face, and not rates of growth.", "celsius": [150, 250, 350], "pressures_Pa": {"precursor": 10, "co-reactant": 100}}, "surfaces": {"Mo(110)": {"is": "bare Mo(110)", "work_function_eV": {"r²SCAN+rVV10": 4.74}}, "Ta₂O₅": {"is": "amorphous Ta₂O₅ with 4.7 OH per nm²", "note": "This is one patch of 1.3 nm² of one glass, whose sites differ from each other and from other patches'.", "slab's_band_edges_from_the_vacuum_eV": {"r²SCAN+rVV10": {"highest_filled": -6.63, "lowest_empty": -2.87}, "HSE06-D3(BJ)": {"highest_filled": -7.41, "lowest_empty": -2.54}}}}, "precursor_on_the_clean_surfaces": {"Mo(110)": {"cell": "1.12 nm², 64 atoms before the gas, 3×3 k-points and 540 eV", "doubts": ["Some of these results are doubtful; see the notes after them."], "whole_molecule": {"held_by": "9 bonds between its C and the face's Mo, 4 bonds between its Mo and the face's Mo and 5 bonds between its O and the face's Mo", "shortest_distances_Å": {"its C to the face's Mo": 2.02, "its Mo to the face's Mo": 2.69, "its O to the face's Mo": 2.12}, "its_most_stretched_bond": "Mo–C, by 22%", "bader_charge_of_the_bound_molecule_e": -3.18, "binding_energy_eV": {"r²SCAN+rVV10": -5.35, "rev-vdW-DF2": -4.77, "optB88-vdW": -4.51, "spread": "0.84 eV (16%)"}, "vibrations": "calculated", "desorption": {"log10_prefactor_per_second_at_250_C": 20.0, "log10_rate_constant_per_second": {"r²SCAN+rVV10": [-44.3, -32.0, -23.7], "rev-vdW-DF2": [-37.4, -26.4, -19.0], "optB88-vdW": [-34.3, -23.9, -16.9], "spread": [10.0, 8.1, 6.8]}}}, "fastest_reaction_by_r²SCAN+rVV10_at_250_C": {"equation": "Mo(CO)₆ → Mo(CO)₅* + CO*", "doubts": ["Some of these results are doubtful; see the notes after them."], "sort": "scission of its Mo–CO bond", "lengths_at_its_top_Å": {"Mo–C, parting": 2.7}, "bader_charge_of_the_gas's_atoms_at_its_end_e": -3.06, "barrier_eV": {"r²SCAN+rVV10": 0.04, "rev-vdW-DF2": 0.15, "optB88-vdW": 0.19, "spread": "0.15 eV"}, "top_eV": {"r²SCAN+rVV10": -5.31, "rev-vdW-DF2": -4.62, "optB88-vdW": -4.32, "spread": "0.99 eV (19%)"}, "reaction_energy_eV": {"r²SCAN+rVV10": -5.92, "rev-vdW-DF2": -5.3, "optB88-vdW": -5.03, "spread": "0.89 eV (15%)"}, "vibrations": "calculated", "log10_prefactor_per_second_at_250_C": 12.5, "notes_on_the_results": {"doubts": ["One of its bonds parts where no saddle was located, so its saddle is that of another stage.", "Its reaction energy is that of a lower form of the product, to which no way was calculated."]}}, "log10_rate_of_the_fastest_reaction_per_site_per_second": {"r²SCAN+rVV10": [4.2, 4.1, 4.1], "rev-vdW-DF2": [4.2, 4.1, 4.1], "optB88-vdW": [4.2, 4.1, 4.1], "spread": [0.0, 0.0, 0.0]}, "notes_on_the_results": {"doubts": ["The bound molecule has a bond far longer than in the gas (Mo–C, by 22%), so it's only loosely called whole."]}}, "Ta₂O₅": {"cell": "1.27 nm², 102 atoms before the gas, 1×1 k-points and 540 eV", "whole_molecule": {"held_by": "3 hydrogen bonds between its O and the face's H", "shortest_distances_Å": {"its O to the face's H": 2.15}, "bader_charge_of_the_bound_molecule_e": -0.02, "binding_energy_eV": {"r²SCAN+rVV10": -0.81, "rev-vdW-DF2": -0.61, "optB88-vdW": -0.91, "HSE06-D3(BJ)": -1.0, "ωB97M-V": -0.86, "spread": "0.39 eV (48%)"}, "vibrations": "calculated", "desorption": {"log10_prefactor_per_second_at_250_C": 17.2, "log10_rate_constant_per_second": {"r²SCAN+rVV10": [8.8, 10.5, 11.5], "rev-vdW-DF2": [11.3, 12.5, "at once"], "optB88-vdW": [7.7, 9.5, 10.8], "HSE06-D3(BJ)": [6.7, 8.7, 10.1], "ωB97M-V": [8.3, 10.1, 11.2], "spread": [4.6, 3.8, null]}}}, "fastest_reaction_by_r²SCAN+rVV10_at_250_C": {"equation": "Mo(CO)₆ → Mo(CO)₅* + CO", "sort": "loss of its CO to the gas", "lengths_at_its_top_Å": {"Mo–C, parting": 2.8, "Mo–O, forming": 2.7}, "barrier_eV": {"r²SCAN+rVV10": 1.24, "rev-vdW-DF2": 1.27, "optB88-vdW": 1.26, "HSE06-D3(BJ)": 1.29, "ωB97M-V": 1.25, "spread": "0.05 eV (4%)"}, "top_eV": {"r²SCAN+rVV10": 0.42, "rev-vdW-DF2": 0.66, "optB88-vdW": 0.35, "HSE06-D3(BJ)": 0.29, "ωB97M-V": 0.4, "spread": "0.37 eV (88%)"}, "reaction_energy_with_the_by_product_in_the_gas_eV": {"r²SCAN+rVV10": 0.06, "rev-vdW-DF2": 0.31, "optB88-vdW": 0.07, "HSE06-D3(BJ)": -0.1, "ωB97M-V": 0.01, "spread": "0.41 eV"}, "desorption_barrier_of_the_by_product_eV": {"r²SCAN+rVV10": 0.3, "rev-vdW-DF2": 0.26, "optB88-vdW": 0.36, "HSE06-D3(BJ)": 0.35, "ωB97M-V": 0.31, "spread": "0.10 eV (33%)"}, "vibrations": "calculated", "log10_prefactor_per_second_at_250_C": 13.0}, "log10_rate_of_the_fastest_reaction_per_site_per_second": {"r²SCAN+rVV10": [-6.1, -5.0, -4.3], "rev-vdW-DF2": [-9.0, -7.3, -6.2], "optB88-vdW": [-5.2, -4.3, -3.7], "HSE06-D3(BJ)": [-4.6, -3.8, -3.2], "ωB97M-V": [-5.8, -4.8, -4.1], "spread": [4.4, 3.5, 3.0]}}}, "co_reactant_on_the_clean_surface": {"Mo(110)": {"cell": "1.12 nm², 64 atoms before the gas, 3×3 k-points and 510 eV", "whole_molecule": {"held_by": "2 bonds between its H and the face's Mo", "shortest_distances_Å": {"its H to the face's Mo": 1.88}, "its_most_stretched_bond": "H–H, by 17%", "bader_charge_of_the_bound_molecule_e": -0.17, "binding_energy_eV": {"r²SCAN+rVV10": -0.5, "rev-vdW-DF2": -0.4, "optB88-vdW": -0.35, "spread": "0.15 eV (30%)"}, "vibrations": "calculated", "desorption": {"log10_prefactor_per_second_at_250_C": 14.5, "log10_rate_constant_per_second": {"r²SCAN+rVV10": [9.2, 10.2, 10.9], "rev-vdW-DF2": [10.3, 11.1, 11.7], "optB88-vdW": [10.9, 11.6, 12.1], "spread": [1.7, 1.4, 1.2]}}}, "fastest_reaction_by_r²SCAN+rVV10_at_250_C": {"equation": "H₂ → H* + H*", "sort": "scission of its H–H bond", "lengths_at_its_top_Å": {"H–H, parting": 1.06}, "bader_charge_of_the_gas's_atoms_at_its_end_e": -0.98, "barrier_eV": {"r²SCAN+rVV10": 0.05, "rev-vdW-DF2": 0.07, "optB88-vdW": 0.08, "spread": "0.03 eV"}, "top_eV": {"r²SCAN+rVV10": -0.45, "rev-vdW-DF2": -0.34, "optB88-vdW": -0.27, "spread": "0.18 eV (40%)"}, "reaction_energy_eV": {"r²SCAN+rVV10": -1.62, "rev-vdW-DF2": -1.41, "optB88-vdW": -1.33, "spread": "0.29 eV (18%)"}, "vibrations": "calculated"}, "log10_rate_of_the_fastest_reaction_per_site_per_second": {"r²SCAN+rVV10": [6.3, 6.2, 6.2], "rev-vdW-DF2": [6.3, 6.2, 6.1], "optB88-vdW": [6.2, 6.2, 6.1], "spread": [0.1, 0.0, 0.1]}}}, "co_reactant_on_what_the_precursor_leaves_at_250_C": {"Ta₂O₅": {"the_fragment": "It's the product of Mo(CO)₆ → Mo(CO)₅* + CO. The fragment is taken as given. By r²SCAN+rVV10 at 250 °C and 10 Pa it forms at 10^-5.0 s⁻¹ for each site. An atom that is called the face's may be the fragment's.", "cell": "1.27 nm², 113 atoms before the gas, 1×1 k-points and 540 eV", "doubts": ["Some of these results are doubtful; see the notes after them."], "whole_molecule": {"held_by": "no bond or hydrogen bond, going by distances", "shortest_distances_Å": {"its H to the face's H": 2.21}, "bader_charge_of_the_bound_molecule_e": 0.0, "binding_energy_eV": {"r²SCAN+rVV10": -0.12, "rev-vdW-DF2": -0.1, "optB88-vdW": -0.16, "HSE06-D3(BJ)": -0.14, "ωB97M-V": -0.18, "spread": "0.08 eV (67%)"}, "vibrations": "calculated", "desorption": {"log10_prefactor_per_second_at_250_C": 12.7, "log10_rate_constant_per_second": {"r²SCAN+rVV10": [12.3, 12.4, 12.4], "rev-vdW-DF2": [12.5, 12.6, 12.6], "optB88-vdW": [11.8, 12.0, 12.1], "HSE06-D3(BJ)": [12.0, 12.2, 12.2], "ωB97M-V": [11.6, 11.8, 12.0], "spread": [0.9, 0.8, 0.6]}}}, "fastest_reaction_by_r²SCAN+rVV10_at_250_C": {"equation": "Mo(CO)₅* + H₂ → Mo(CO)₅(H₂), which leaves the face", "sort": "displacement of the whole fragment from the face", "lengths_at_its_top_Å": {"Mo–O, parting": 2.98, "Mo–H, forming": 2.51}, "barrier_eV": {"r²SCAN+rVV10": 0.78, "rev-vdW-DF2": 0.71, "optB88-vdW": 0.75, "HSE06-D3(BJ)": 0.77, "ωB97M-V": 0.72, "spread": "0.07 eV (9%)"}, "top_eV": {"r²SCAN+rVV10": 0.66, "rev-vdW-DF2": 0.61, "optB88-vdW": 0.59, "HSE06-D3(BJ)": 0.62, "ωB97M-V": 0.55, "spread": "0.11 eV (17%)"}, "reaction_energy_with_the_by_product_in_the_gas_eV": {"r²SCAN+rVV10": 1.06, "rev-vdW-DF2": 0.81, "optB88-vdW": 1.07, "HSE06-D3(BJ)": 1.16, "ωB97M-V": 0.85, "spread": "0.35 eV (33%)"}, "desorption_barrier_of_the_by_product_eV": {"r²SCAN+rVV10": 0.79, "rev-vdW-DF2": 0.57, "optB88-vdW": 0.82, "HSE06-D3(BJ)": 0.91, "ωB97M-V": 0.78, "spread": "0.34 eV (43%)"}, "vibrations": "calculated", "log10_prefactor_per_second_at_250_C": 12.8}, "log10_rate_of_the_fastest_reaction_per_site_per_second": {"r²SCAN+rVV10": [-2.6, -0.9, 0.2], "rev-vdW-DF2": [-2.0, -0.4, 0.6], "optB88-vdW": [-1.9, -0.3, 0.8], "HSE06-D3(BJ)": [-2.6, -0.6, 0.5], "ωB97M-V": [-1.2, 0.2, 1.2], "spread": [1.4, 1.1, 1.0]}, "other_reactions": [{"equation": "Mo(CO)₅* + H₂ → Mo(CO)₄(H₂)* + CO", "doubts": ["Some of these results are doubtful; see the notes after them."], "r²SCAN+rVV10": {"top_eV": 0.95, "reaction_energy_with_the_by_product_in_the_gas_eV": 0.88}, "notes_on_the_results": {"doubts": ["Its saddle is very loose, or another motion's."]}}], "notes_on_the_results": {"doubts": ["D3's coefficients for Mo switch near these structures, by a step of about 0.08 eV for each such atom, so HSE06-D3(BJ)'s values are less sure."]}}}, "comparison": {"about": "These are calculated steps on ideal slabs, and no forecast of whether or where a film grows, even where the methods agree. A rule that we built on such steps called 22 of 50 published cases of selective deposition rightly (44%), where always saying “no selectivity” gets 25. What follows comes from the same states as the rates above. The precursor's uptake is how often an empty site gains it for at least a second. Where the bound molecule stays that long, every collision is assumed to count, less any that a calculated saddle before that state turns back. Otherwise it's the collisions times the chance of its likeliest reaction that leaves its central atom there. It has a range where a product can fall back or carry that atom off, or where the whole molecule, if it ignored its neighbours, would fill most sites but leaves within a second, as the further step that uses that state up takes a second or no time. Where r²SCAN+rVV10 has a by-product leave within that second, its calculated exit is the further step, and gives no range.", "log10_of_the_precursor's_uptake_on_Mo(110)_over_that_on_Ta₂O₅": {"r²SCAN+rVV10": [10.3, 9.2, 8.4], "rev-vdW-DF2": [13.2, 11.5, 10.3], "optB88-vdW": [9.4, 8.5, 7.8], "spread": [3.8, 3.0, 2.5]}, "at_250_C": "By r²SCAN+rVV10, on Mo(110) the precursor binds by 5.4 eV and stays, and is assumed to be taken up at every collision, which is an upper limit, as any barrier on its way in is left out. On Mo(110) its bound state already has a bond far longer than in the gas, and so is partly reacted. On Ta₂O₅ the precursor is taken up by reacting (Mo(CO)₆ → Mo(CO)₅* + CO), at about 10^-5 s⁻¹. Its calculated uptake is at least tenfold faster on Mo(110) by all 3 methods."}, "run_times": {"about": "Measured hours of all the calculations that this pair draws on, most of which other records share. A card is a GPU.", "programs": ["dft", "dft", "PET-MAD-S 1.6.0", "simple-dftd3 1.7"], "r²SCAN+rVV10": {"core_hours": 340.49}, "rev-vdW-DF2": {"core_hours": 21.89}, "optB88-vdW": {"core_hours": 18.28}, "HSE06-D3(BJ)": {"core_hours": 19.69, "card_hours": 0.07}, "ωB97M-V": {"core_hours": 37.56, "card_hours": 0.16}, "searches, and other runs": {"core_hours": 151.13, "card_hours": 0.11}}}